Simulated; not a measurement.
{"formula": "Ta2Nb3Mo", "space_group": "Cmmm", "property": "optical response and colour of a metal", "method": {"name": "r²SCAN", "program": "dft", "known_error": "In our tests on 21 metals, its reflectance near 633 nm missed the measured one by 4 percentage points in the median, but by 19 to 28 in copper, TiN and AuAl₂, and in an earlier test by 38 in VN."}, "notes": ["The spectrum is that of independent particles, without local fields or spin–orbit coupling. The free electrons' damping isn't calculated, but taken as 0.1 eV. The transitions between bands are smeared by 0.1 eV, and their lifetimes, which would smooth peaks and dips, are left out.", "A reflectance is a flat surface's at normal incidence, and the colour is that of its mirror reflection in daylight. They and ε are means over polarisations. The film is free-standing and has that mean ε, and the sunlight is AM1.5G. The sphere is far smaller than the wavelength, and a value for a range is a mean over photon energy.", "The lowest plasmon is taken as the first energy at which ε₁ rises through zero with an ε₂ under 2, or under 5 if that zero is sharp. The strongest peak of energy loss can lie far higher. Over 8 eV ε₁ often grazes zero, so the plasmon can be many eV wide, and another zero could have counted. Its energy hasn't been tested against measurement."], "structure": {"cell": {"a": 4.627, "b": 13.852, "c": 6.582}, "sites": [["Ta", "2a", 0, 0, 0], ["Ta", "2d", 0, 0, 0.5], ["Ta", "4i", 0, 0.3336, 0], ["Nb", "4l", 0, 0.5, 0.2551], ["Nb", "8n", 0, 0.1695, 0.2578], ["Mo", "4j", 0, 0.3344, 0.5]], "relaxed_in": "r²SCAN", "starting_structure": "a calculated one from the Alexandria database"}, "values": {"unscreened_plasma_energy_of_free_electrons_eV": 6.83, "least_unscreened_plasma_energy_over_polarisations_eV": 6.34, "polarisation_of_plasmon_and_onset": "along c", "lowest_plasmon_eV": 11.65, "interband_onset_eV": null, "reflectance_percent": {"450 nm": 55, "550 nm": 54, "633 nm": 55, "650 nm": 55}, "permittivity_at_633_nm": {"ε1": -1.3, "ε2": 21}, "interband_ε2": {"0.5 eV": 73, "0.75 eV": 28, "1 eV": 16, "1.25 eV": 14, "1.5 eV": 16, "2 eV": 20, "3 eV": 20, "5 eV": 21}, "plasmonic_quality_−ε1/ε2_at_633_nm": 0.06, "colour_CIELAB": {"L*": 79, "a*": 1, "b*": 0, "C*": 1}, "sunlight_absorbed_by_an_opaque_piece_percent": 32, "daylight_through_a_10_nm_film_percent": 21, "width_of_hyperbolic_range_eV": 0.0, "absorption_of_a_small_sphere_in_water_um2_per_um3": {"400 to 700 nm": 12, "700 to 1350 nm": 4.9}, "mean_interband_ε2_from_800_to_2500_nm": 24}, "ground_state": {"method": "r²SCAN", "program": "dft", "energy_above_hull_meV_per_atom": 42, "magnetic_order": "none"}, "notes_on_the_results": {"notes": ["The free electrons' plasma energy is 6.83 eV (6.5 along a, 6.3 along b and 7.6 along c). The plasmon is given for light polarised along c, where the crystal conducts best. That polarisation's ε₁ first rises through zero at 2.02 eV, but with an ε₂ of 21 that is too damped to count as a plasmon. The lowest zero that is sharp, or has little loss, is the plasmon at 11.65 eV.", "Up to 8 eV, the mean ε₂ of the transitions between bands has local peaks of 21 at 2.8 eV and 21 at 5.0 eV. For light polarised along c, the ε₂ of the transitions between bands is already over 1 at 0.3 eV, the lowest energy that is looked at, so no onset is given. A clear window, in which it stays under 1 just above the plasmon, is looked for only where the plasmon lies under 5 eV.", "The absorption of a small sphere of it in water has no strong, clear peak between 0.5 and 5 eV, but rises to 25 μm² per μm³ by 5 eV. The sphere's plasmon needs ε₁ near −3.5 and a small ε₂.", "From 2.02 eV to 2.40 eV, ε₁ is negative for one polarisation and positive for another, and that is the widest of several such stretches. But to count as hyperbolic it has to be larger in size than ε₂ in both, and no such range is 0.05 eV wide. Within that stretch it comes nearest at 2.24 eV, where ε is −0.83 + 20i along a, −0.56 + 20i along b and 0.89 + 21i along c."]}, "run_times": {"this_property": ["r²SCAN single point with independent-particle optics (12 atoms, 320 k-points, 80-point k-mesh for the optics, 207 bands, k·p interpolation between the k-points): 3.9 min on 4 vCPUs (AMD EPYC)."]}}